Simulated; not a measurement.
{"formula": "SrLa2HfO6", "space_group": "R3", "property": "elastic stiffness", "method": {"name": "r²SCAN, from the stresses under strains of about 1% with the atoms relaxed, at 0 K", "program": "dft", "known_error": "In our tests of r²SCAN on semiconductors and insulators without moments, the bulk modulus was typically 6% from the measured one (167 crystals), and the shear modulus 4%, mostly too high (57)."}, "notes": ["The constants are the independent ones, in Voigt's notation, with x along a and y in the plane of a and b.", "The first three moduli are a polycrystal's, as Hill's means of Reuss's and Voigt's bounds, and they give the sound speeds and the Debye temperature. The hydrostatic bulk modulus is a single crystal's, in the limit of zero pressure. The minimum conductivity is Cahill's estimate of what vibrations alone would carry in the same solid fully disordered, at high temperature, and isn't the crystal's.", "An elastically stable crystal can still have unstable vibrations.", "The values leave out spin–orbit coupling.", "The remaining notes are on the crystal's structure and ground state.", "The gap in r²SCAN is typically 20 to 30% too narrow, by our tests."], "structure": {"cell": {"a": 6.019, "c": 15.192}, "sites": [["Sr", "3a", 0, 0, 0], ["La", "3a", 0, 0, 0.228], ["La", "3a", 0, 0, 0.7294], ["Hf", "3a", 0, 0, 0.5098], ["O", "9b", 0.0538, 0.3409, 0.1129], ["O", "9b", 0.0648, 0.6626, 0.2699]], "relaxed_in": "r²SCAN", "starting_structure": "a calculated one from the Alexandria database"}, "values": {"bulk_modulus_GPa": 111, "shear_modulus_GPa": 49.4, "young_modulus_GPa": 129, "poisson_ratio": 0.31, "elastically_stable": true, "elastic_constants_GPa": {"C11": 227, "C12": 121, "C13": 68.0, "C33": 119, "C44": 48.5, "C14": 2.1, "C15": 10.0}, "density_g_per_cm3": 6.69, "hydrostatic_bulk_modulus_GPa": 102, "bulk_modulus_bounds_GPa": [102, 121], "shear_modulus_bounds_GPa": [47.7, 51.0], "universal_anisotropy_index": 0.53, "bulk_over_shear_modulus": 2.26, "young_moduli_along_x_y_z_GPa": [148, 148, 92.0], "linear_compressibilities_along_x_y_z_per_TPa": [1.58, 1.58, 6.62], "longitudinal_sound_speed_km_per_s": 5.15, "transverse_sound_speed_km_per_s": 2.72, "mean_sound_speed_km_per_s": 3.04, "debye_temperature_K": 360, "minimum_lattice_thermal_conductivity_W_per_m_K": 0.93}, "ground_state": {"method": "r²SCAN", "program": "dft", "energy_above_hull_meV_per_atom": 75, "magnetic_order": "none"}, "run_times": {"this_property": ["r²SCAN relaxation in a fixed cell for the elastic constants, 5 runs (10 atoms, 5×5×5 k-mesh): from 7 s (1 step) to 29 s (5 steps) on 16 vCPUs (Intel Xeon), summing to 1.9 min."]}}